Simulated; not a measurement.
{"material": "amorphous B₀.₆Hf₀.₄O₁.₇ on monolayer MoTe₂", "family": "amorphous insulators on monolayer channels", "design": {"channel": "MoTe2", "host": "B", "guest": "Hf", "share": 0.4, "nitrogen": 0}, "what": "one periodic stack of amorphous B₀.₆Hf₀.₄O₁.₇ and monolayer MoTe₂, with two interfaces", "formula": "Hf24Mo12B36H8O106Te24", "method": "A stack is periodic, with one perfect trigonal prismatic sheet of 12 formula units between the two faces of a film of the insulator. The film was melted and quenched alone by the learned potential PET-MAD, with every mass set to 25 u, and four hydrogens on each face, which extra anions balance (two H₂O in an oxide). Restraints kept it within 21 Å, the anions apart, and each hydrogen on an anion near its face. That potential, with D3's dispersion, laid the sheet on the film and set the stack's height. Then r²SCAN+rVV10 relaxed its atoms for up to about eight steps at Γ, and r²SCAN at one other k-point lined up the sheet and the film's middle by the potentials at their atoms. The insulator's edges are medians over 6 cells of the glass alone, which PET-MAD quenched and r²SCAN relaxed. They are from PBE0 with 1/ε∞ of exact exchange, in one snapshot of PET-MAD's zero-point and 300 K vibrations. The sheet is cut from the 2H crystal, as r²SCAN+rVV10 relaxes that. Its edges are the free sheet's in HSE06, each moved as spin–orbit coupling moves r²SCAN's. The code is our DFT code, but for the crystal, the spin–orbit shifts and the glass's ε∞, which are VASP's.", "check_against_measurements": {"summary": "This method failed its check, against 20 barriers for holes by photoemission on MoS₂ and WS₂ of one or more layers. A change of insulator was 1.31 eV off (root mean square), where 0.5 was allowed and predicting no change gives 1.28. The values were 1.0 eV off, and the worst, one each of TiO₂ and ZnO, 2.5 eV. Three changes of channel on silica were 0.95 eV off, against 0.57. Six conduction edges by internal photoemission were from 0.4 eV too low to 1.4 eV too high. These figures are from before hydrogen was tethered to the anions in the melt. The channel's gap, which the barrier for electrons subtracts, is unchecked, as are the density, the permittivity and the bonds.", "properties": {}}, "caveats": ["The barriers rest on the dipoles of the film's faces, which the potential and the assumed amount of hydrogen set, and the standard errors leave that out. The potential feels no long-range field, and nothing keeps a film unpolarised. So a stack's barriers are for the film's middle, between faces whose own can differ by 2 eV. An insulator that is grown on a sheet may meet it quite differently, and its screening of the sheet's gap isn't included.", "A stack has a gap if r²SCAN gives it over 0.3 eV at its one k-point. The others are averaged in, and the mean is unsound if they are the majority.", "By our own rule, a cell is partly crystallised if its cations' strongest Bragg peak is over half a perfect crystal's. Glassy ones have 0.15 to 0.4 of it, and some lie between.", "The hybrid's gaps of these glasses can miss those of real films by about 2 eV either way. Silica's is 9.9 eV against a measured 8.9 (Afanas'ev and Stesmans, 2000).", "The quick quench leaves defects in some films, such as molecules of water, or silicon with under four anions."], "this_stack": {"electron_barrier_ev": 1.383, "hole_barrier_ev": 5.131, "r2scan_gap_at_one_k_point_ev": 1.522}, "mean_of_all_stacks": {"electron_barrier_ev": 2.137, "hole_barrier_ev": 4.378, "percent_with_a_gap": 100.0}, "partly_crystallised": false, "strongest_bragg_peak_of_the_cations": 0.164, "closest_pair_across_without_hydrogen": {"atoms": "Te–O", "angstrom": 3.17}, "hydrogens_on_no_anion": 0, "oxygens_with_two_or_more_hydrogens": 1, "quench_ps": 14.4, "structure_from_learned_potential": {"lattice_angstrom": [[12.271, 0.0, 0.0], [-6.135, 10.627, 0.0], [0.0, 0.0, 26.955]], "sites_fractional": [["Mo", 0.16, 0.6729, 0.0571], ["Te", 0.8253, 0.3385, 0.9903], ["Te", 0.8238, 0.3377, 0.1244], ["Mo", 0.3256, 0.0048, 0.0571], ["Te", 0.9923, 0.6723, 0.9909], ["Te", 0.9927, 0.6715, 0.1241], ["Mo", 0.1603, 0.173, 0.0578], ["Te", 0.8265, 0.8399, 0.991], ["Te", 0.8251, 0.8385, 0.1248], ["Mo", 0.3258, 0.5048, 0.057], ["Te", 0.9903, 0.1728, 0.9937], ["Te", 0.9927, 0.1748, 0.1233], ["Mo", 0.4906, 0.8373, 0.0564], ["Te", 0.1589, 0.5055, 0.9905], ["Te", 0.1606, 0.5068, 0.124], ["Mo", 0.492, 0.3386, 0.0569], ["Te", 0.1582, 0.0049, 0.9909], ["Te", 0.1592, 0.0057, 0.1243], ["Mo", 0.6595, 0.6727, 0.0573], ["Te", 0.3249, 0.3376, 0.99], ["Te", 0.3264, 0.3394, 0.1241], ["Mo", 0.8238, 0.0039, 0.0582], ["Te", 0.4926, 0.671, 0.9899], ["Te", 0.4918, 0.6718, 0.1236], ["Mo", 0.6585, 0.1714, 0.057], ["Te", 0.3251, 0.8386, 0.9896], ["Te", 0.3263, 0.8386, 0.1239], ["Mo", 0.8252, 0.5049, 0.0574], ["Te", 0.4919, 0.1712, 0.9902], ["Te", 0.4921, 0.1719, 0.1235], ["Mo", 0.992, 0.8389, 0.0579], ["Te", 0.6594, 0.5058, 0.9905], ["Te", 0.6582, 0.5051, 0.1238], ["Mo", 0.9918, 0.3418, 0.0579], ["Te", 0.6589, 0.0043, 0.9905], ["Te", 0.6557, 0.0028, 0.123], ["O", 0.0205, 0.3495, 0.6491], ["Hf", 0.2055, 0.2751, 0.7183], ["O", 0.161, 0.8179, 0.4682], ["O", 0.323, 0.0656, 0.5089], ["B", 0.8118, 0.4519, 0.355], ["O", 0.1403, 0.0758, 0.754], ["Hf", 0.5147, 0.3349, 0.7333], ["O", 0.4738, 0.7348, 0.5456], ["O", 0.0247, 0.7701, 0.3977], ["B", 0.2014, 0.717, 0.6996], ["O", 0.1486, 0.1112, 0.6697], ["B", 0.4129, 0.1627, 0.3789], ["Hf", 0.7232, 0.1539, 0.7417], ["O", 0.8731, 0.3808, 0.3576], ["B", 0.5301, 0.7311, 0.7848], ["O", 0.73, 0.8967, 0.5831], ["B", 0.9677, 0.6307, 0.405], ["O", 0.7257, 0.7392, 0.3394], ["O", 0.9142, 0.9926, 0.8059], ["B", 0.7749, 0.9458, 0.4626], ["Hf", 0.7061, 0.8885, 0.3562], ["O", 0.9527, 0.3179, 0.8388], ["O", 0.0603, 0.5944, 0.4035], ["O", 0.6029, 0.4066, 0.7949], ["O", 0.1518, 0.1254, 0.3135], ["O", 0.1028, 0.0992, 0.572], ["Hf", 0.8936, 0.8123, 0.8091], ["B", 0.7265, 0.1406, 0.6203], ["B", 0.4018, 0.7704, 0.3466], ["O", 0.5337, 0.9869, 0.873], ["O", 0.7658, 0.7599, 0.8633], ["O", 0.8073, 0.8475, 0.7477], ["O", 0.4062, 0.8678, 0.5784], ["B", 0.1668, 0.6816, 0.8321], ["O", 0.6868, 0.3806, 0.3532], ["O", 0.5657, 0.4893, 0.688], ["O", 0.059, 0.5896, 0.581], ["O", 0.7381, 0.0695, 0.3852], ["O", 0.9992, 0.1173, 0.4322], ["B", 0.8289, 0.0549, 0.2491], ["O", 0.0932, 0.7951, 0.5804], ["O", 0.7476, 0.0874, 0.2292], ["O", 0.799, 0.2076, 0.6674], ["O", 0.335, 0.7926, 0.5009], ["O", 0.1148, 0.5705, 0.8068], ["Hf", 0.5442, 0.8363, 0.622], ["O", 0.9392, 0.8721, 0.5556], ["O", 0.5922, 0.5603, 0.8444], ["O", 0.6768, 0.2099, 0.5966], ["B", 0.7311, 0.2934, 0.5589], ["Hf", 0.225, 0.6683, 0.4436], ["O", 0.2889, 0.7412, 0.8471], ["O", 0.8824, 0.583, 0.4454], ["O", 0.7963, 0.1311, 0.879], ["B", 0.0558, 0.7967, 0.7185], ["O", 0.8294, 0.1461, 0.5864], ["O", 0.8527, 0.3256, 0.5424], ["O", 0.1049, 0.5382, 0.5008], ["O", 0.7436, 0.2113, 0.8095], ["O", 0.8834, 0.5842, 0.3568], ["Hf", 0.1124, 0.1183, 0.8276], ["B", 0.9224, 0.2992, 0.6789], ["O", 0.7215, 0.8593, 0.4281], ["B", 0.7848, 0.611, 0.6141], ["O", 0.6643, 0.5465, 0.595], ["B", 0.1513, 0.8731, 0.8401], ["O", 0.9878, 0.774, 0.7583], ["B", 0.6478, 0.0877, 0.2534], ["B", 0.6447, 0.6899, 0.8488], ["B", 0.6473, 0.5283, 0.8074], ["O", 0.546, 0.667, 0.7484], ["O", 0.2036, 0.504, 0.4197], ["O", 0.9515, 0.948, 0.3583], ["O", 0.0919, 0.7197, 0.6977], ["O", 0.3621, 0.336, 0.7495], ["Hf", 0.1551, 0.3947, 0.4877], ["O", 0.2893, 0.3697, 0.6504], ["O", 0.4312, 0.4441, 0.2443], ["B", 0.7296, 0.1019, 0.4342], ["B", 0.2246, 0.6323, 0.2864], ["O", 0.3418, 0.7628, 0.3903], ["O", 0.9625, 0.8346, 0.2769], ["O", 0.6373, 0.0173, 0.6341], ["O", 0.0969, 0.743, 0.8415], ["B", 0.3118, 0.3136, 0.4761], ["O", 0.1123, 0.2607, 0.7859], ["O", 0.1511, 0.5246, 0.3125], ["Hf", 0.8928, 0.7645, 0.3415], ["O", 0.3377, 0.5637, 0.4933], ["O", 0.0678, 0.9201, 0.8436], ["O", 0.937, 0.0748, 0.2272], ["O", 0.994, 0.2394, 0.5331], ["O", 0.2783, 0.208, 0.8555], ["O", 0.8575, 0.939, 0.4973], ["O", 0.7, 0.1926, 0.439], ["O", 0.6708, 0.3463, 0.5366], ["O", 0.2936, 0.7889, 0.7351], ["Hf", 0.6936, 0.678, 0.7112], ["O", 0.1434, 0.9812, 0.4242], ["O", 0.7788, 0.0284, 0.7497], ["O", 0.3344, 0.1981, 0.3819], ["B", 0.4983, 0.1236, 0.7363], ["O", 0.4904, 0.1245, 0.374], ["O", 0.6614, 0.1405, 0.298], ["O", 0.1869, 0.4335, 0.7216], ["Hf", 0.4686, 0.4846, 0.6236], ["O", 0.886, 0.7637, 0.4768], ["O", 0.0262, 0.1393, 0.8861], ["O", 0.518, 0.0333, 0.7585], ["O", 0.0937, 0.91, 0.6911], ["O", 0.684, 0.8004, 0.6589], ["B", 0.0021, 0.2193, 0.4129], ["B", 0.8207, 0.6337, 0.4687], ["O", 0.2753, 0.9521, 0.8321], ["O", 0.1691, 0.4776, 0.5704], ["O", 0.4241, 0.3185, 0.4847], ["Hf", 0.5817, 0.4368, 0.5274], ["O", 0.4653, 0.797, 0.7754], ["Hf", 0.0654, 0.4007, 0.7816], ["O", 0.882, 0.6147, 0.5864], ["Hf", 0.4112, 0.911, 0.8224], ["B", 0.4291, 0.6073, 0.5271], ["O", 0.4145, 0.6116, 0.6323], ["O", 0.2534, 0.0186, 0.5961], ["Hf", 0.6829, 0.2128, 0.365], ["O", 0.4829, 0.5433, 0.5473], ["B", 0.4056, 0.7957, 0.5398], ["Hf", 0.2615, 0.9011, 0.5365], ["O", 0.9206, 0.319, 0.7311], ["O", 0.9046, 0.9627, 0.6344], ["O", 0.3369, 0.7289, 0.3026], ["B", 0.8955, 0.2469, 0.5531], ["B", 0.1114, 0.861, 0.4316], ["O", 0.7533, 0.0429, 0.4735], ["O", 0.1886, 0.6485, 0.2399], ["O", 0.6104, 0.2288, 0.7183], ["O", 0.4703, 0.819, 0.6872], ["O", 0.8106, 0.6721, 0.6585], ["O", 0.5296, 0.8239, 0.3443], ["O", 0.6999, 0.5673, 0.4828], ["B", 0.411, 0.7988, 0.7292], ["Hf", 0.2139, 0.4899, 0.6464], ["O", 0.2174, 0.6435, 0.668], ["O", 0.5372, 0.0334, 0.227], ["O", 0.0414, 0.2527, 0.3638], ["O", 0.577, 0.7455, 0.8321], ["O", 0.4437, 0.3229, 0.587], ["O", 0.2415, 0.305, 0.4361], ["Hf", 0.9193, 0.0503, 0.5615], ["O", 0.3992, 0.1402, 0.7356], ["B", 0.7773, 0.883, 0.6271], ["B", 0.1089, 0.5368, 0.5513], ["O", 0.8085, 0.9946, 0.295], ["Hf", 0.992, 0.007, 0.2857], ["O", 0.995, 0.311, 0.4398], ["B", 0.8328, 0.2232, 0.8431], ["B", 0.8325, 0.9642, 0.7663], ["Hf", 0.0719, 0.9463, 0.6135], ["B", 0.8914, 0.8474, 0.5094], ["O", 0.7437, 0.6242, 0.7791], ["B", 0.0084, 0.6659, 0.5825], ["Hf", 0.2972, 0.1799, 0.554], ["Hf", 0.0598, 0.4305, 0.3713], ["Hf", 0.1368, 0.1203, 0.3878], ["B", 0.13, 0.0327, 0.7081], ["O", 0.2458, 0.3041, 0.5208], ["H", 0.4841, 0.4948, 0.2711], ["H", 0.3652, 0.3705, 0.2604], ["H", 0.4697, 0.0315, 0.2457], ["H", 0.11, 0.5765, 0.2306], ["H", 0.8706, 0.1263, 0.889], ["H", 0.3674, 0.2579, 0.8511], ["H", 0.0819, 0.2124, 0.9052], ["H", 0.6249, 0.0326, 0.8772]]}, "structure_after_r2scan": {"lattice_angstrom": [[12.271, 0.0, 0.0], [-6.135, 10.627, 0.0], [0.0, 0.0, 26.955]], "sites_fractional": [["Mo", 0.1375, 0.7135, 0.0544], ["Te", 0.8001, 0.3786, 0.9867], ["Te", 0.7998, 0.3779, 0.1223], ["Mo", 0.3001, 0.0416, 0.0552], ["Te", 0.967, 0.7119, 0.9889], ["Te", 0.9674, 0.7104, 0.1207], ["Mo", 0.1378, 0.2129, 0.0554], ["Te", 0.802, 0.8789, 0.9873], ["Te", 0.8001, 0.8782, 0.1226], ["Mo", 0.2994, 0.5414, 0.0544], ["Te", 0.9679, 0.2146, 0.9909], ["Te", 0.9674, 0.2142, 0.1204], ["Mo", 0.465, 0.8779, 0.0538], ["Te", 0.1347, 0.546, 0.9875], ["Te", 0.1347, 0.5456, 0.121], ["Mo", 0.4661, 0.3796, 0.0548], ["Te", 0.1349, 0.0437, 0.9891], ["Te", 0.1347, 0.0445, 0.1222], ["Mo", 0.6369, 0.7127, 0.0546], ["Te", 0.3004, 0.377, 0.9872], ["Te", 0.3012, 0.3785, 0.1227], ["Mo", 0.7995, 0.0419, 0.0547], ["Te", 0.4676, 0.7103, 0.988], ["Te", 0.4672, 0.7111, 0.1204], ["Mo", 0.637, 0.2126, 0.0544], ["Te", 0.3006, 0.8786, 0.9866], ["Te", 0.3018, 0.8775, 0.1224], ["Mo", 0.7983, 0.5418, 0.0546], ["Te", 0.4671, 0.211, 0.9888], ["Te", 0.4683, 0.2116, 0.1208], ["Mo", 0.9661, 0.8793, 0.0554], ["Te", 0.6336, 0.5447, 0.9879], ["Te", 0.6337, 0.545, 0.1216], ["Mo", 0.9661, 0.383, 0.0546], ["Te", 0.6343, 0.0443, 0.988], ["Te", 0.6329, 0.0427, 0.1199], ["O", 0.0226, 0.3407, 0.6479], ["Hf", 0.2093, 0.2632, 0.7194], ["O", 0.165, 0.8129, 0.473], ["O", 0.3369, 0.0606, 0.5101], ["B", 0.8238, 0.4565, 0.3571], ["O", 0.1494, 0.0684, 0.7544], ["Hf", 0.5164, 0.3208, 0.7302], ["O", 0.483, 0.7281, 0.5449], ["O", 0.0367, 0.7722, 0.4004], ["B", 0.2012, 0.7049, 0.7033], ["O", 0.1564, 0.1017, 0.6698], ["B", 0.4197, 0.1398, 0.382], ["Hf", 0.7215, 0.1392, 0.7386], ["O", 0.886, 0.386, 0.359], ["B", 0.5251, 0.7043, 0.783], ["O", 0.7376, 0.8861, 0.5841], ["B", 0.9813, 0.6327, 0.4052], ["O", 0.747, 0.7469, 0.3372], ["O", 0.9208, 0.9814, 0.8031], ["B", 0.7864, 0.9424, 0.4624], ["Hf", 0.7253, 0.8938, 0.3548], ["O", 0.9454, 0.2969, 0.8364], ["O", 0.0751, 0.5972, 0.4032], ["O", 0.6064, 0.3874, 0.7915], ["O", 0.1716, 0.1355, 0.3198], ["O", 0.1087, 0.0922, 0.5725], ["Hf", 0.8891, 0.7975, 0.8119], ["B", 0.7285, 0.1285, 0.6199], ["B", 0.4191, 0.7696, 0.3487], ["O", 0.5307, 0.9667, 0.8663], ["O", 0.7562, 0.7412, 0.863], ["O", 0.781, 0.8253, 0.7556], ["O", 0.4171, 0.8613, 0.579], ["B", 0.1624, 0.6665, 0.8276], ["O", 0.699, 0.3844, 0.3572], ["O", 0.5714, 0.4774, 0.6867], ["O", 0.0644, 0.5834, 0.5804], ["O", 0.7563, 0.0723, 0.3866], ["O", 0.0043, 0.1194, 0.4353], ["B", 0.8513, 0.0645, 0.2493], ["O", 0.1004, 0.7888, 0.5828], ["O", 0.7629, 0.0862, 0.2291], ["O", 0.8007, 0.2025, 0.6653], ["O", 0.3436, 0.7874, 0.5015], ["O", 0.1108, 0.5535, 0.8039], ["Hf", 0.5512, 0.8248, 0.622], ["O", 0.9452, 0.8652, 0.5572], ["O", 0.5917, 0.5344, 0.8448], ["O", 0.6732, 0.1906, 0.5941], ["B", 0.7316, 0.2796, 0.5585], ["Hf", 0.2366, 0.6623, 0.4442], ["O", 0.2831, 0.7259, 0.8438], ["O", 0.8952, 0.5798, 0.4456], ["O", 0.7892, 0.1016, 0.8723], ["B", 0.0545, 0.7885, 0.7193], ["O", 0.8328, 0.135, 0.5866], ["O", 0.8558, 0.3162, 0.544], ["O", 0.1121, 0.5314, 0.501], ["O", 0.7379, 0.1926, 0.8063], ["O", 0.8974, 0.5888, 0.3574], ["Hf", 0.1159, 0.1064, 0.8297], ["B", 0.9245, 0.2904, 0.6781], ["O", 0.74, 0.8596, 0.4264], ["B", 0.7897, 0.6036, 0.6134], ["O", 0.6696, 0.5393, 0.5938], ["B", 0.1504, 0.8604, 0.8349], ["O", 0.9675, 0.7716, 0.7514], ["B", 0.6715, 0.0985, 0.2544], ["B", 0.6361, 0.663, 0.8487], ["B", 0.6477, 0.507, 0.807], ["O", 0.5387, 0.6394, 0.7458], ["O", 0.2122, 0.4981, 0.42], ["O", 0.9698, 0.9546, 0.3597], ["O", 0.0906, 0.7048, 0.7074], ["O", 0.3674, 0.326, 0.7488], ["Hf", 0.1588, 0.3868, 0.4877], ["O", 0.2939, 0.3613, 0.6505], ["O", 0.3978, 0.4219, 0.2607], ["B", 0.7369, 0.0963, 0.4355], ["B", 0.2405, 0.6358, 0.2878], ["O", 0.3574, 0.7589, 0.3926], ["O", 0.9888, 0.8492, 0.2781], ["O", 0.6435, 0.0059, 0.6366], ["O", 0.0926, 0.7296, 0.8331], ["B", 0.3184, 0.3065, 0.4754], ["O", 0.1182, 0.2495, 0.7867], ["O", 0.1654, 0.5255, 0.3127], ["Hf", 0.9135, 0.7727, 0.3408], ["O", 0.342, 0.5568, 0.4939], ["O", 0.0683, 0.9076, 0.8419], ["O", 0.9644, 0.0944, 0.2296], ["O", 0.9992, 0.2325, 0.5342], ["O", 0.2806, 0.1969, 0.8559], ["O", 0.8659, 0.9328, 0.4982], ["O", 0.7014, 0.1828, 0.4405], ["O", 0.6732, 0.3351, 0.5366], ["O", 0.3001, 0.7801, 0.7357], ["Hf", 0.6986, 0.6642, 0.7133], ["O", 0.1282, 0.9734, 0.4377], ["O", 0.7879, 0.0231, 0.7476], ["O", 0.331, 0.1557, 0.3935], ["B", 0.4955, 0.107, 0.7306], ["O", 0.5071, 0.1205, 0.3688], ["O", 0.6974, 0.1574, 0.2988], ["O", 0.1857, 0.4184, 0.7211], ["Hf", 0.4723, 0.4757, 0.6237], ["O", 0.8908, 0.7542, 0.4793], ["O", 0.0176, 0.115, 0.8854], ["O", 0.5146, 0.0162, 0.7527], ["O", 0.1121, 0.9034, 0.6915], ["O", 0.6906, 0.7891, 0.6602], ["B", 0.0045, 0.2181, 0.4135], ["B", 0.8292, 0.6254, 0.4691], ["O", 0.2736, 0.9389, 0.8261], ["O", 0.1744, 0.4705, 0.5713], ["O", 0.4308, 0.3128, 0.4848], ["Hf", 0.5885, 0.4295, 0.5272], ["O", 0.4688, 0.7789, 0.7732], ["Hf", 0.063, 0.3825, 0.782], ["O", 0.8875, 0.6089, 0.5855], ["Hf", 0.4064, 0.8923, 0.8175], ["B", 0.4347, 0.5995, 0.5272], ["O", 0.418, 0.6033, 0.6314], ["O", 0.26, 0.0129, 0.5962], ["Hf", 0.701, 0.2172, 0.366], ["O", 0.4877, 0.5345, 0.5469], ["B", 0.4149, 0.7897, 0.5398], ["Hf", 0.2713, 0.8967, 0.5383], ["O", 0.9214, 0.3059, 0.7301], ["O", 0.9108, 0.9534, 0.6365], ["O", 0.3555, 0.7261, 0.3051], ["B", 0.8996, 0.2379, 0.5542], ["B", 0.1111, 0.857, 0.4386], ["O", 0.7581, 0.0344, 0.4746], ["O", 0.2043, 0.6629, 0.2439], ["O", 0.6099, 0.2152, 0.7154], ["O", 0.4703, 0.8044, 0.6853], ["O", 0.8147, 0.6619, 0.6583], ["O", 0.5477, 0.8289, 0.3471], ["O", 0.7075, 0.556, 0.4819], ["B", 0.4156, 0.7857, 0.7281], ["Hf", 0.217, 0.4802, 0.6478], ["O", 0.2126, 0.6305, 0.6703], ["O", 0.5573, 0.0516, 0.2317], ["O", 0.0417, 0.249, 0.3643], ["O", 0.5627, 0.7108, 0.831], ["O", 0.4479, 0.3152, 0.5871], ["O", 0.2504, 0.2993, 0.4348], ["Hf", 0.9253, 0.0421, 0.5627], ["O", 0.3963, 0.1237, 0.7274], ["B", 0.7838, 0.8725, 0.6287], ["B", 0.1147, 0.5298, 0.5517], ["O", 0.8315, 0.0015, 0.2952], ["Hf", 0.0175, 0.0219, 0.2861], ["O", 0.0006, 0.3123, 0.4404], ["B", 0.8261, 0.1993, 0.8398], ["B", 0.8292, 0.951, 0.7677], ["Hf", 0.0794, 0.9403, 0.6148], ["B", 0.8982, 0.8404, 0.5107], ["O", 0.7448, 0.6062, 0.78], ["B", 0.0143, 0.66, 0.5827], ["Hf", 0.3035, 0.1727, 0.5539], ["Hf", 0.0712, 0.4308, 0.3701], ["Hf", 0.1398, 0.1122, 0.3928], ["B", 0.1428, 0.025, 0.7088], ["O", 0.2496, 0.2944, 0.5197], ["H", 0.4751, 0.4744, 0.2782], ["H", 0.3487, 0.3527, 0.2829], ["H", 0.5002, 0.069, 0.2498], ["H", 0.1278, 0.5934, 0.2311], ["H", 0.863, 0.1005, 0.8856], ["H", 0.3662, 0.2495, 0.8658], ["H", 0.0579, 0.1703, 0.9132], ["H", 0.6198, 0.0082, 0.875]]}, "definitions": "The barrier for holes is the channel's valence edge less the insulator's, and that for electrons is the insulator's conduction edge less the channel's. By our own rule, the glass's valence edge passes over one filled level for every 20 anions, which in oxides usually puts it 0.2 to 0.7 eV under the highest, and with nitrogen can put it further. Its conduction edge passes over up to as many empty levels that are spread over fewer than ten atoms.", "run_times": ["r²SCAN and HSE06 on the channel in our DFT code, 2 runs (3 to 12 atoms): 17 to 235 s each on 16 vCPUs (AMD EPYC, Intel Xeon).", "melt, quench and vibrations of the glass with PET-MAD, 6 runs (116 atoms): 936 to 1,379 s each on 4 vCPUs (Intel Xeon).", "r²SCAN relaxation of the glass in our DFT code, 6 runs (116 atoms): 225 to 926 s each on 16 vCPUs (AMD EPYC).", "levels of the glass in our DFT code, once with HSE06 and twice with dielectric-dependent PBE0, 6 runs (116 atoms): 407 to 708 s each on 16 vCPUs (AMD EPYC, Intel Xeon).", "melt and quench of the film with PET-MAD, 16 runs (174 atoms): 967 to 1,529 s each on 4 vCPUs (Intel Xeon).", "relaxation of the sheet on the film with PET-MAD and D3, 16 runs (210 atoms): 500 to 803 s each on 4 vCPUs (AMD EPYC).", "r²SCAN+rVV10 relaxation of the stack in our DFT code, 16 runs (210 atoms): 131 to 244 s each on 16 vCPUs (AMD EPYC)."]}